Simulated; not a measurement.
{"formula": "Sc3MnGa3Ge2", "space_group": "P-62m", "property": "vacancy", "of": {"defect": "Ge vacancy", "charge": 0}, "method": {"name": "r²SCAN supercell, relaxed in a fixed cell", "program": "dft", "known_error": "In 25 pure metals the vacancy's energy was 0.3 eV from the measured one on average and up to 1.1 eV off; no alloy or metallic compound was checked, and of magnetic compounds only two oxides, whose O vacancies were 0.3 and 0.9 eV too high."}, "notes": ["It is in an antiferromagnetic supercell of 54 atoms that repeats every 10.4 Å.", "In the compound the chemical potential of Ge is at most its element's, and wherever it is lower, the vacancy costs less by as much.", "The remaining notes are on the crystal's structure and ground state.", "r²SCAN can give a metal moments that are too large, or that the real one lacks, and can choose the wrong order."], "structure": {"cell": {"a": 6.74, "c": 3.964}, "sites": [["Sc", "3f", 0.4152, 0, 0], ["Mn", "1a", 0, 0, 0], ["Ga", "3g", 0.7586, 0, 0.5], ["Ge", "2d", "1/3", "2/3", 0.5]], "relaxed_in": "r²SCAN", "starting_structure": "a calculated one from the Alexandria database"}, "values": {"formation_energy_with_its_atom_put_in_its_element_eV": 1.7, "the_same_with_no_atom_moved_eV": 1.91, "element_as": "Ge (space group Fd-3m)", "change_of_net_moment_muB": 0.0}, "ground_state": {"method": "r²SCAN", "program": "dft", "energy_above_hull_meV_per_atom": 25, "magnetic_order": "antiferromagnetic"}, "notes_on_the_results": {"notes": ["Relaxing moves the nearest atoms: 3 Ga by 0.16 Å inwards on average; 6 Sc by 0.02 Å inwards on average.", "A learned potential (PET-OMat) gave DFT its first guess, and found no other low minimum by pushing the atoms around this vacancy."]}, "run_times": {"this_property": ["The learned potential PET-OMat, relaxations of a supercell with a vacancy (53 atoms, 1 defect position): 28 s on 16 vCPUs (Intel Xeon).", "r²SCAN relaxation in a fixed cell, 2 runs (3×3×3 k-mesh, spin-polarised, 4 steps): 13 min (53 atoms) and 13 min (54 atoms) on 16 vCPUs (AMD EPYC).", "r²SCAN single point, 3 runs (spin-polarised): from 4.2 min (53 atoms, 3×3×3 k-mesh) to 30 min (53 atoms, 175 k-points) on 16 vCPUs (AMD EPYC), summing to 44 min.", "r²SCAN single point (18 atoms, 81 k-points, spin-polarised): 59 s on 4 vCPUs (Intel Xeon).", "Together these used 19 vCPU-hours.", "Its runs, timed or not, include those on the perfect crystal, but not any shared ones behind its element's energy."]}}